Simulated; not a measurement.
{"film": "MoSi2", "face": "tetragonal MoSi₂(112)", "precursor": "MoOCl4", "co_reactants": ["SiH4"], "about": "A calculated cycle of thermal atomic layer deposition (ALD), in growth on one face of the film itself, so it says nothing of nucleation on another material. Its values are calculated, and use a measurement only where they say so. The precursor and the process may never have been tried, and volatility wasn't calculated. * marks an adsorbed species, (g) a gas and (s) a solid. Formulas show which atoms are joined, and no multiple bonds.", "caveat": "In rev-vdW-DF2's tests of this slab with Cl, CO and an adatom, a finer k-mesh than the energies' moved an energy of adsorption by up to 0.02 eV (1.8%), a wider cell (where the site was the same) by 0.03 eV (2.3%), and more held layers by 0.09 eV (7.4%), where the percentages are of those energies' mean size. Its outer atoms shift off their symmetric places, in patterns that lie within 0.02 eV a cell of one another. The film is taken to be this form of the crystal, though it may grow in another, or be amorphous.", "series": ["Thermal ALD on tetragonal MoSi₂(112) with SiH4, in which the metal's precursor changes", "Thermal ALD on tetragonal MoSi₂(112) from MoOCl4, in which the co-reactant changes", "Thermal ALD from MoOCl4 and SiH4, in which the film or its face changes"], "conditions": "MoOCl4 at 10 Pa for 2 s, then SiH4 at 100 Pa for 10 s, each followed by 5 s in vacuum.", "method": {"slab": "The slab was cut from the crystal at rev-vdW-DF2's lattice (a = 3.215, c = 7.867 Å), and is 8.3 Å thick, with its lowest 57% of atoms held and Si outermost. In rev-vdW-DF2 it had the lowest surface energy of 19 endings of 9 low-index faces that aren't polar, each in its smallest cell, at chemical potentials midway between those of the film's equilibria with its two neighbouring solids.", "dft": "Plane-wave PAW DFT in our DFT code. Each adsorbed fragment and each step was calculated alone on a slab about 11 to 14 Å wide. Learned potentials proposed poses and paths, and rev-vdW-DF2 gave the structures and the adsorbates' harmonic vibrations. r²SCAN+rVV10, optB88-vdW and RPBE are single points on those. optB88-vdW is close kin to rev-vdW-DF2, so their agreement shows little. RPBE has no dispersion, and can leave a molecule unbound on those structures, which acts as a false barrier to its landing, so its kinetics means little for bulky precursors.", "network": "The steps were listed by rule: the loss of each ligand, the scissions of small fragments, chosen transfers of H and of ligands, and the ways to volatile products. A step outside that list may be faster. A metal complex or silane that any of our cycles doses is taken only in the pose in which it lands, even where a step makes it on the face. Some have a form that is lower by 0.2 to about 2 eV, so such a step can be far too slow.", "rates": "Harmonic transition-state theory, on the adsorbates' own modes less a saddle's lowest, with those under 50 cm⁻¹ raised to that, and ideal gases with their full entropy. There's no tunnelling, and equivalent paths count once. Diffusion and a molecule's landing in its adsorbed state are assumed to have no barrier. An atom joins or leaves a solid, with no barrier, as a bare adatom. On a flat face a lone one usually lies well above the solid, so the last ligand may leave more easily at a real step or island. A metal atom can also do so with one of the face's O, as at a kink, and in a further run with one halogen. Either can give etching, which may or may not be real. Where DFT's layers of a compound film's own elements, or of Al or Zn, gather into islands, atoms also pass straight between those and the solids, which can speed etching as well as growth, though a step's values are a lone adatom's. Other atoms first have to leave theirs.", "simulation": "Our own mean-field rate equations, with 15 sites a nm² and nothing fitted to measurements, ran from the clean face for up to 100 cycles. Residues can go on building up for thousands, so even a growth that isn't marked as still changing may later fall, or stop. By-products never return, one with a metal, Si or B but no C or H leaves no faster than its vapour pressure in that functional allows (where it isn't also a reactant, and the calculated solids and 100 Pa of O2 can make it up; RPBE's is often many powers of ten above the others', and can give false etching), and the face keeps its structure. In a cycle, residues stay on top and block the face, and a solid that their chemical potentials favour is only noted. The precursor was also run by itself, on the steps that all its cycles on this face share, and once more with its metal's carbides, nitrides, oxides and phosphides free to grow and one atomic layer of the film within reach. Any carbon of its own can also become graphite, with no barrier, in a third such run, and in no other. In those three its own O, and its N except on a nitride, are crowded as its other fragments are. No other solid has a surface of its own, so the model can miss the growth of an oxide that ends a real window. The cycles ended sooner only where they repeated exactly, or were very slow to integrate. Any others are marked as still changing if their deposit varied by over 5% plus 0.005 atoms a nm² in the last 30, unless they swing. A swing's mean can depend on the time steps. The metal and each calculated compound of the film's two elements can grow, with no barrier to nucleation or to mixing, though a bare metal atom reaches a compound only through its pure solid, and one atomic layer of the earlier film can react in each cycle, or in the whole of a reactant's run by itself. Many windows rest on that depth. Si or B that nothing takes up stays adsorbed, so its dose limits itself by assumption. Bare foreign adatoms that are under 1e-20 a site name no solid, unless the face also holds islands of them, or bare carbon chains.", "crowding": "A fragment's binding weakens as in DFT's layers of it, or of one with the same two or more atoms other than H, and steeply beyond the densest, which a small cell can make too sharp for a large ligand. Any other, and NH3, is raised by the layer's spreading pressure times its van der Waals footprint, and if it's volatile by at most its binding. Any attraction in DFT's layers is left out, unless single atoms gather into islands. A gas with a calculated vapour pressure counts as volatile above 1e-4 Pa, a sharp switch that can itself start or stop the growth. Only this cycle's own layers lend their curves, so another cycle on this face may crowd the same fragment differently. A molecule that may lie on top of the layer takes almost no room, so one that evaporates slowly can pile up past a layer. A metal complex's saddle is raised as its reactants are, and any other by the mean of its two sides. There are no hydrogen bonds between unlike species, so NH3 and H2O are hindered too much. In 5678 of our rev-vdW-DF2 calculations of a fragment or a saddle in a layer of another, made after this rule was chosen, the mean rise was 0.52 eV, and 0.80 eV by this rule, whose mean error was 0.50 eV (77% of the rises' mean size). 40% of those layers were of O, CO, Cl or F, and 75% on pure metals. A full layer can jam, since a step's products need their whole size in it, which can give a false lack of growth. Growth can be very sensitive to those sizes: making one residue 7% smaller cut one cycle's a hundredfold, and giving fragments that differ only in H their own sizes, in place of one, moved some onsets by over 200 K, in several functionals alike. The model also assumes that H crowds only H, that bare metal atoms crowd only each other, that a co-reactant's own O, N, halogen, Si, B, Al or Zn species crowd only each other (but for O beside a halide or oxide precursor), and that all the rest crowd each other. In DFT's layers those groups do crowd each other. The assumption stands in for a real layer's defects and for reactions on top of it, so the groups' amounts can add up to more than a real face holds. One further run has a single group."}, "checks_against_measurements": ["This model missed our pass mark against published processes (70% of each outcome right, and temperatures within 50 K, better than guessing their median and 75% in order). So did an earlier version, whose cases guided its changes. It ran at its own doses, on flat faces, and is fitted to no case, but wasn't built blind to any. Growth counted, self-limited or not, at any temperature that the paper tried, unless one foreign solid stayed favoured. The figures are rev-vdW-DF2's. Its new cases are too few for a pass. Of 6 processes that grew the metal, it grew it in 3, but all of those are just old cases with one more dose. In 6 that grew an oxide or a nitride, it grew no metal, but nothing else either. For 7 precursors, its temperatures of decomposition were a mean 219 K from the published ones (42% of the absolute temperature; +162 K with its sign), or 120 K (23%; +40 K) if their carbon can become graphite, against 85 K for guessing their median. Many of the published ones are only upper bounds, and one is disputed. On the old cases, which are no test of the changes, it grew the metal in 19 of the 24 that did (RPBE in 4, and rev-vdW-DF2 in 2 if every adsorbate crowds every other), and wrongly in 3 of the 11 that didn't. It was off by 78 K (16%; +58 K) in 18 lowest reported temperatures of growth, against 47 K for guessing, and by 267 K (50%; +255 K) in 8 of decomposition, or 126 K (24%; +37 K) with graphite, against 86 K. Temperatures outside 50 to 650 °C count as those ends, and without graphite 9 of the 15 precursors didn't decompose below 650 °C. Most of the processes that grew the metal burn the ligands of Ru, Rh or Ir, and none confirms the model's growth from a chloride, or of a silicide or an aluminide.", "Against the tabulated enthalpies of 26 whole reactions of 12 precursors (halides, carbonyls and RuO₄), for each molecule of precursor, the mean absolute error was 1.57 eV (47% of the mean size) in rev-vdW-DF2, 1.59 (47%) in r²SCAN+rVV10, 1.94 (57%) in optB88-vdW and 1.76 (52%) in RPBE. Every one was too far uphill in every method, so the methods' spread doesn't show this error. VASP repeated three of them in all but RPBE, and was a further 0.05 to 0.36 eV uphill (2% to 13% of the error). In rev-vdW-DF2, 93 differences between them of over 0.3 eV (5.1 on average) were 15% off, and 95% had the right sign. So rev-vdW-DF2 missed our pass mark (0.5 eV and 15%). For 3 that burn two precursors' ligands, the mean absolute error was 5.53 eV (8.9% of the mean size) in rev-vdW-DF2, 4.46 (7.1%) in r²SCAN+rVV10, 5.67 (9.1%) in optB88-vdW and 4.88 (7.8%) in RPBE. So rev-vdW-DF2 missed our pass mark (the same).", "Against 15 barriers of small molecules on Ru, Rh, Ir and NiAl, derived from measurements (three are those of functionals that match molecular beams, one of them RPBE), the mean absolute error was 0.41 eV (46% of the mean size) in rev-vdW-DF2, 0.50 (55%) in r²SCAN+rVV10, 0.35 (39%) in optB88-vdW and 0.16 (18%) in RPBE. On average rev-vdW-DF2 put the 7 from the gas 0.56 eV (77%) too low, the 5 splittings on the surface 0.29 eV (31%) too low and the 3 recombinations 0.28 eV (22%) too high. In rev-vdW-DF2, 29 differences between them of over 0.2 eV (0.87 on average) were 58% off, and 86% had the right sign. So rev-vdW-DF2 missed our pass mark (0.2 eV and 25%, with differences under 50% off and 85% right in sign). RPBE met it. Trends between faces are barely tested. No measured case had a halogen, a precursor or a large ligand, or was on Mo or a silicide.", "Against 9 binding energies of H, O and small molecules on Ru, Rh and Ir, derived from measurements, the mean absolute error was 0.33 eV (29% of the mean size) in rev-vdW-DF2, 0.49 (43%) in r²SCAN+rVV10, 0.33 (29%) in optB88-vdW and 0.29 (25%) in RPBE. In rev-vdW-DF2, all of them were too strong. RPBE's error is mostly that of NH₃ and two alkanes, which it binds too weakly or not at all. In rev-vdW-DF2, 7 differences between them of over 0.2 eV (0.61 on average) were 25% off, and 100% had the right sign. So rev-vdW-DF2 missed our pass mark (0.2 eV and 25%, with differences under 50% off and 85% right in sign). Trends between faces are barely tested. No measured case had a halogen, a precursor or a large ligand, or was on Mo or a compound."], "this_network": {"fragments": 44, "steps": {"with a saddle": 60, "with no saddle on their lowest proposed path": 5, "with an estimated top": 2, "dropped, since a fragment of theirs falls apart by itself": 1}, "layers": 9}, "how_steps_are_given": "Each functional's list is the reaction energy and the barrier (electronic, in eV), and log10 of the rate constant per second at 200, 300 and 400 °C. All are for the bare face, and count from reactants that lie apart, so crowding changes them. A rate is the constant times each reactant's coverage, and a landing's is for one site at its dose's pressure. The bonds and the prefactor are rev-vdW-DF2's, and the prefactor goes with the electronic barrier at 300 °C. The lists of fastest steps rank only scissions, chosen transfers and desorption, and not additions or most other reverse steps, which may be faster.", "cycle": {"simulation": "rev-vdW-DF2's at 575 °C", "outcome": "self-limited growth, with solid SiO2 favoured", "its last cycle's balance for each Mo atom, to two figures, without traces but with side reactions, which an endless supply of gas can make huge": "17 MoOCl4(g) + 14 SiH4(g) → MoSi2(s) + 1.2 MoCl4(g) + 15 MoOCl3(g) + 9.4 SiCl2(g) + 2.2 SiO(g) + 27 H2(g)", "route": "One closed route along that cycle's net flows, for one unit of MoSi2. Others run beside it, so its net reaction needn't be the balance.", "net": {"reaction": "MoOCl4(g) + 5 SiH4(g) → MoSi2(s) + 2 SiCl2(g) + SiO(g) + 10 H2(g)", "electronic energy, and free energy at 200, 300 and 400 °C with each gas at 1 bar, in eV": {"rev-vdW-DF2": [-0.11, -4.5, -5.32, -6.17], "r²SCAN+rVV10": [0.77, -3.62, -4.45, -5.29], "optB88-vdW": [0.5, -3.89, -4.72, -5.56], "RPBE": [0.47, -3.92, -4.74, -5.59]}, "agreement": "The functionals agree on the sign at 300 °C, where they differ by up to 0.87 eV, or 18% of its mean size.", "by_other_methods": {"about": "Enthalpy at 298 K, partly from measurement. The gases and the solid's free atoms are in each method, in Gaussians, with rev-vdW-DF2's vibrations. The atoms condense by their elements' measured enthalpies of sublimation (CRC Handbook, 2000), and a compound forms from its elements in rev-vdW-DF2. It has no spin–orbit coupling, whose lowering of a heavy atom would put deposition further downhill. No rate or simulation uses it. Against the tabulated enthalpies of 12 reductions of gaseous halides and oxides by H₂, the mean absolute error was 0.46 eV (20% of the mean size) in ωB97M-V, 0.55 (23%) in ωB97M(2) and 0.35 (15%) in CCSD(T). So ωB97M-V missed our pass mark (0.5 eV and 15%). On the 26 reactions by which the slabs' methods were checked, the mean absolute error was 0.72 eV (21% of the mean size) in ωB97M-V, 0.85 (25%) in ωB97M(2) and 0.32 (9.4%) in CCSD(T). On the 3 that burn ligands, the mean absolute error was 1.68 eV (2.7% of the mean size) in ωB97M-V, 1.68 (2.7%) in ωB97M(2) and 0.32 (2.1%) in CCSD(T) (on the 1 that gave a value). No scored case had Rh or Ir.", "enthalpy_at_25_°C_eV": {"CCSD(T)": -1.69, "ωB97M-V": -2.01, "ωB97M(2)": -1.03}}}, "doses": [{"dose": "MoOCl4", "sum": "MoOCl4(g) + 13/5 Si* → 1/5 Mo5Si3(s) + 2 SiCl2(g) + O*", "steps": [{"step": "MoOCl4(g) → MoOCl4*", "rev-vdW-DF2": [-2.91, 0.0, 3.7, 3.7, 3.6], "r²SCAN+rVV10": [-3.27, 0.0, 3.7, 3.7, 3.6], "optB88-vdW": [-2.97, 0.0, 3.7, 3.7, 3.6], "RPBE": [-1.55, 0.0, 3.7, 3.7, 3.6]}, {"step": "MoOCl4* → MoOCl3* + Cl*, with no saddle by assumption", "note": "Many starts of MoOCl4* fell apart as they relaxed on the learned potential PET-MAD, so the simulation lets it split and rejoin with no saddle, beside any path that has one. DFT didn't test that.", "reaction_energy_eV": {"rev-vdW-DF2": -1.36, "r²SCAN+rVV10": -1.49, "optB88-vdW": -1.27, "RPBE": -1.09}}, {"step": "MoOCl3* → MoOCl2* + Cl*", "rev-vdW-DF2": [-0.94, 0.04, 12.1, 12.2, 12.2], "r²SCAN+rVV10": [-1.12, 0.03, 12.3, 12.3, 12.3], "optB88-vdW": [-0.94, 0.01, 12.4, 12.4, 12.4], "RPBE": [-1.19, 0.0, 12.7, 12.7, 12.6], "bonds_at_the_saddle": "Mo–Cl 3.07 Å", "log10_prefactor": 12.5}, {"step": "MoOCl2* → MoOCl* + Cl*", "rev-vdW-DF2": [-0.75, 0.14, 11.3, 11.5, 11.7], "r²SCAN+rVV10": [-0.74, 0.14, 11.3, 11.5, 11.7], "optB88-vdW": [-0.78, 0.1, 11.6, 11.8, 12.0], "RPBE": [-1.07, 0.04, 12.3, 12.4, 12.5], "bonds_at_the_saddle": "Mo–Cl 3.20 Å", "log10_prefactor": 12.7}, {"step": "MoOCl* → MoCl* + O*", "rev-vdW-DF2": [-0.06, 1.03, 2.2, 4.1, 5.4], "r²SCAN+rVV10": [0.0, 1.19, 0.4, 2.6, 4.2], "optB88-vdW": [-0.08, 1.0, 2.5, 4.3, 5.6], "RPBE": [-0.03, 1.14, 0.9, 3.1, 4.5], "bonds_at_the_saddle": "Mo–O 2.26 Å", "log10_prefactor": 13.1}, {"step": "MoCl* → Mo* + Cl*", "rev-vdW-DF2": [0.62, 1.07, 1.0, 2.9, 4.3], "r²SCAN+rVV10": [0.63, 1.17, -0.2, 2.0, 3.5], "optB88-vdW": [0.62, 1.07, 1.0, 2.9, 4.3], "RPBE": [0.61, 1.15, 0.1, 2.2, 3.7], "bonds_at_the_saddle": "Mo–Cl 2.97 Å", "log10_prefactor": 12.3}, {"step": "Cl* + Si* → SiCl*", "times": "2", "rev-vdW-DF2": [0.59, 0.89, 3.0, 4.7, 5.8], "r²SCAN+rVV10": [0.56, 1.07, 1.0, 3.0, 4.4], "optB88-vdW": [0.61, 0.84, 3.6, 5.1, 6.2], "RPBE": [0.62, 0.97, 2.2, 4.0, 5.2], "bonds_at_the_saddle": "Si–Cl 2.22 Å", "log10_prefactor": 12.5}, {"step": "SiCl* + Cl* → SiCl2*", "times": "2", "rev-vdW-DF2": [0.26, 0.56, 6.3, 7.3, 8.1], "r²SCAN+rVV10": [0.31, 0.68, 5.0, 6.3, 7.1], "optB88-vdW": [0.18, 0.5, 6.9, 7.8, 8.5], "RPBE": [0.37, 0.69, 4.9, 6.2, 7.1], "bonds_at_the_saddle": "Cl–Si 2.32 Å", "log10_prefactor": 12.2}, {"step": "SiCl2* → SiCl2(g)", "times": "2", "rev-vdW-DF2": [2.14, 2.14, -4.7, -1.0, 1.7], "r²SCAN+rVV10": [2.51, 2.51, -8.7, -4.2, -1.1], "optB88-vdW": [2.11, 2.11, -4.4, -0.7, 1.8], "RPBE": [1.42, 1.42, 3.0, 5.4, 7.0], "log10_prefactor": 17.9}, {"step": "Mo* → Mo(s)", "reaction_energy_eV": {"rev-vdW-DF2": -0.7, "r²SCAN+rVV10": -0.64, "optB88-vdW": -0.71, "RPBE": -0.48}}, {"step": "5/3 Mo(s) + Si* → 1/3 Mo5Si3(s)", "times": "3/5", "reaction_energy_eV": {"rev-vdW-DF2": -1.03, "r²SCAN+rVV10": -1.2, "optB88-vdW": -0.97, "RPBE": -1.04}}]}, {"dose": "SiH4", "sum": "1/5 Mo5Si3(s) + 5 SiH4(g) + O* → MoSi2(s) + SiO(g) + 10 H2(g) + 13/5 Si*", "steps": [{"step": "SiH4(g) → SiH4*", "times": "5", "rev-vdW-DF2": [-0.23, 0.0, 5.2, 5.1, 5.1], "r²SCAN+rVV10": [-0.22, 0.0, 5.2, 5.1, 5.1], "optB88-vdW": [-0.28, 0.0, 5.2, 5.1, 5.1], "RPBE": [0.1, 0.1, 3.1, 3.6, 3.9]}, {"step": "SiH4* → SiH3* + H*", "times": "5", "rev-vdW-DF2": [-1.08, 0.46, 6.4, 7.2, 7.7], "r²SCAN+rVV10": [-1.25, 0.39, 7.2, 7.8, 8.3], "optB88-vdW": [-1.06, 0.55, 5.5, 6.4, 7.0], "RPBE": [-1.09, 0.6, 5.0, 6.0, 6.7], "bonds_at_the_saddle": "Si–H 1.83 Å", "log10_prefactor": 11.2}, {"step": "SiH3* → SiH2* + H*", "times": "5", "rev-vdW-DF2": [-0.35, 0.28, 8.9, 9.3, 9.6], "r²SCAN+rVV10": [-0.47, 0.24, 9.2, 9.6, 9.9], "optB88-vdW": [-0.28, 0.4, 7.5, 8.2, 8.7], "RPBE": [-0.2, 0.49, 6.6, 7.4, 8.0], "bonds_at_the_saddle": "Si–H 1.99 Å", "log10_prefactor": 11.7}, {"step": "SiH2* → SiH* + H*", "times": "5", "rev-vdW-DF2": [-0.22, 0.57, 6.9, 7.9, 8.6], "r²SCAN+rVV10": [-0.29, 0.65, 6.1, 7.3, 8.1], "optB88-vdW": [-0.13, 0.63, 6.4, 7.4, 8.2], "RPBE": [-0.25, 0.64, 6.2, 7.3, 8.1], "bonds_at_the_saddle": "Si–H 2.00 Å", "log10_prefactor": 13.0}, {"step": "SiH* → Si* + H*", "times": "5", "rev-vdW-DF2": [-0.4, 0.44, 8.8, 9.6, 10.1], "r²SCAN+rVV10": [-0.34, 0.53, 7.9, 8.8, 9.5], "optB88-vdW": [-0.42, 0.46, 8.6, 9.4, 10.0], "RPBE": [-0.44, 0.44, 8.8, 9.6, 10.1], "bonds_at_the_saddle": "Si–H 1.57 Å", "log10_prefactor": 13.4}, {"step": "1/7 Mo5Si3(s) + Si* → 5/7 MoSi2(s)", "times": "7/5", "reaction_energy_eV": {"rev-vdW-DF2": -0.59, "r²SCAN+rVV10": -0.69, "optB88-vdW": -0.53, "RPBE": -0.58}}, {"step": "Si* + O* → SiO*", "rev-vdW-DF2": [-0.06, 0.78, 4.6, 6.1, 7.1], "r²SCAN+rVV10": [-0.08, 0.9, 3.3, 4.9, 6.1], "optB88-vdW": [-0.05, 0.71, 5.3, 6.6, 7.6], "RPBE": [-0.17, 0.78, 4.5, 6.0, 7.0], "bonds_at_the_saddle": "O–Si 2.95 Å", "log10_prefactor": 12.9}, {"step": "SiO* → SiO(g)", "rev-vdW-DF2": [2.44, 2.44, -9.0, -4.6, -1.5], "r²SCAN+rVV10": [2.8, 2.8, -12.8, -7.7, -4.2], "optB88-vdW": [2.32, 2.32, -7.7, -3.5, -0.6], "RPBE": [1.97, 1.97, -4.0, -0.4, 2.0], "log10_prefactor": 16.9}, {"step": "2 H* → H2*", "times": "10", "rev-vdW-DF2": [0.98, 1.68, -3.9, -0.9, 1.2], "r²SCAN+rVV10": [1.19, 1.86, -5.8, -2.5, -0.1], "optB88-vdW": [1.0, 1.76, -4.7, -1.6, 0.6], "RPBE": [0.97, 1.75, -4.6, -1.5, 0.7], "bonds_at_the_saddle": "H–H 0.95 Å", "log10_prefactor": 13.8}, {"step": "H2* → H2(g)", "times": "10", "rev-vdW-DF2": [0.06, 0.06, 11.5, 11.4, 11.4], "r²SCAN+rVV10": [0.06, 0.06, 11.5, 11.5, 11.4], "optB88-vdW": [0.08, 0.08, 11.3, 11.3, 11.2], "RPBE": [-0.02, 0.0, 12.3, 12.1, 12.0], "log10_prefactor": 12.0}]}]}, "competing_reactions": {"fastest_steps_of_each_reactant_and_ligand": {"MoOCl4*": [{"step": "MoOCl4* → MoOCl3* + Cl*, with no saddle by assumption", "values": "as above"}, {"step": "MoOCl4* → MoOCl3* + Cl*", "rev-vdW-DF2": [-1.36, 0.19, 10.8, 11.2, 11.4], "r²SCAN+rVV10": [-1.49, 0.17, 11.0, 11.3, 11.5], "optB88-vdW": [-1.27, 0.18, 10.9, 11.2, 11.4], "RPBE": [-1.09, 0.07, 12.1, 12.2, 12.3], "bonds_at_the_saddle": "Mo–Cl 3.25 Å", "log10_prefactor": 12.8}, {"step": "MoOCl4* → MoCl4* + O*", "note": "Its top isn't a converged saddle, but is held where a learned potential's was. In DFT further bonds parted beyond its top.", "rev-vdW-DF2": [-0.35, 0.25, 9.7, 10.2, 10.5], "r²SCAN+rVV10": [-0.48, 0.14, 10.9, 11.1, 11.3], "optB88-vdW": [-0.38, 0.18, 10.5, 10.8, 11.0], "RPBE": [-0.08, 0.64, 5.6, 6.7, 7.6], "log10_prefactor": 12.3}, {"step": "MoOCl4* → MoOCl4(g)", "rev-vdW-DF2": [2.91, 2.91, -13.0, -7.8, -4.2], "r²SCAN+rVV10": [3.27, 3.27, -16.9, -11.0, -6.9], "optB88-vdW": [2.97, 2.97, -13.7, -8.3, -4.6], "RPBE": [1.55, 1.55, 1.5, 4.1, 6.0], "log10_prefactor": 17.8}], "SiH4*": [{"step": "SiH4* → SiH4(g)", "rev-vdW-DF2": [0.23, 0.23, 11.5, 11.7, 11.8], "r²SCAN+rVV10": [0.22, 0.22, 11.5, 11.8, 11.9], "optB88-vdW": [0.28, 0.28, 11.0, 11.3, 11.5], "RPBE": [-0.1, 0.0, 13.0, 13.1, 13.1], "log10_prefactor": 13.7}, {"step": "SiH4* → SiH3* + H*", "values": "as above"}, {"step": "SiH4* + Cl* → SiH3* + HCl*", "rev-vdW-DF2": [0.67, 1.46, -3.2, -0.7, 1.1], "r²SCAN+rVV10": [0.69, 1.52, -3.9, -1.3, 0.6], "optB88-vdW": [0.73, 1.56, -4.3, -1.6, 0.4], "RPBE": [0.65, 1.65, -5.3, -2.4, -0.3], "bonds_at_the_saddle": "Si–H 1.80 Å, H–Cl 1.70 Å", "log10_prefactor": 12.1}]}, "the_precursor_alone": {"about": "One dose and purge of the precursor on the clean face at 400 °C, in rev-vdW-DF2's simulation.", "gases_given_off_less_taken_up_per_nm2": {"MoOCl4(g)": -190, "MoOCl3(g)": 180, "Cl2(g)": 65, "MoCl4(g)": 13, "SiCl2(g)": 5.6, "SiCl4(g)": 4.4}, "left_on_each_nm2": {"O*": 8.1, "Cl*": 3.4}, "doubt": "For its gases to leave at 400 °C, the model's crowding has to weaken their binding: Cl2's by at least 2.5 eV. On a real face they may stay, or react in another way.", "one_of_its_routes": "MoOCl4(g) → MoOCl3(g) + 1/2 Cl2(g)", "steps": [{"step": "MoOCl4(g) → MoOCl4*", "values": "as above"}, {"step": "MoOCl4* → MoOCl3* + Cl*, with no saddle by assumption", "values": "as above"}, {"step": "MoOCl3* → MoOCl3(g)", "rev-vdW-DF2": [3.14, 3.14, -13.4, -7.7, -3.8], "r²SCAN+rVV10": [3.37, 3.37, -15.8, -9.7, -5.5], "optB88-vdW": [3.08, 3.08, -12.7, -7.2, -3.3], "RPBE": [1.42, 1.42, 4.9, 7.4, 9.1], "log10_prefactor": 19.9}, {"step": "2 Cl* → Cl2(g)", "times": "1/2", "note": "No minimum was found for Cl2*, whose pieces stand for it.", "rev-vdW-DF2": [4.72, 4.72, -34.5, -25.9, -19.8], "r²SCAN+rVV10": [5.14, 5.14, -38.9, -29.5, -22.9], "optB88-vdW": [4.8, 4.8, -35.3, -26.5, -20.4], "RPBE": [4.32, 4.32, -30.2, -22.3, -16.8], "log10_prefactor": 15.7}]}, "by_thermodynamics": {"about": "Each reactant's most favourable overall reaction by itself or with the film, whatever its rate, among the calculated solids and this network's gases, by rev-vdW-DF2's free energy at 300 °C.", "MoOCl4": {"reaction": "3/2 MoSi2(s) + MoOCl4(g) → 1/2 Mo5Si3(s) + 1/2 SiO2(s) + SiCl4(g)", "electronic energy, and free energy at 200, 300 and 400 °C with each gas at 1 bar, in eV": {"rev-vdW-DF2": [-3.5, -3.35, -3.32, -3.3], "r²SCAN+rVV10": [-3.98, -3.83, -3.8, -3.78], "optB88-vdW": [-3.7, -3.55, -3.52, -3.5], "RPBE": [-3.07, -2.92, -2.89, -2.87]}, "agreement": "The functionals agree on the sign at 300 °C, where they differ by up to 0.91 eV, or 27% of its mean size."}, "SiH4": {"reaction": "SiH4(g) → Si(s) + 2 H2(g)", "electronic energy, and free energy at 200, 300 and 400 °C with each gas at 1 bar, in eV": {"rev-vdW-DF2": [-0.24, -0.74, -0.84, -0.94], "r²SCAN+rVV10": [-0.18, -0.69, -0.78, -0.88], "optB88-vdW": [-0.2, -0.7, -0.8, -0.9], "RPBE": [0.0, -0.51, -0.6, -0.7]}, "agreement": "The functionals agree on the sign at 300 °C, where they differ by up to 0.24 eV, or 32% of its mean size."}}, "decomposition_in_the_gas": {"method": "Single points in Gaussian bases in our DFT code, on PBE0-D3(BJ) structures, for the single steps that a search with the learned potential OrbMol-v2 found likeliest. Saddles have transition-state theory's rates, and bonds that break without one a ceiling, from rejoining at every collision. The rates are for 10 Pa of the vapour in 100 Pa of N2, and are forward ones alone, so less is lost where the products rejoin. Surfaces, chains and routes of several steps aren't counted, and can be far faster. Against 5 measured rates of silanes' and aluminium alkyls' eliminations at high pressure, the rates were off by a mean factor of 18.1 in ωB97M-V, 19.8 in PBE0-D3(BJ) and 86.0 in r²SCAN-D4. As free-energy barriers, in ωB97M-V, 8 differences between them of over 0.2 eV (0.68 on average) were 29% off, and 100% had the right sign. So ωB97M-V missed our pass mark (tenfold, with differences under 50% off and 85% right in sign). No transition metal's rate was checked, nor the slowing at low pressure. These rates aren't in the simulation.", "MoOCl4": {"fastest_at_400_°C": "MoOCl4 → MoOCl3 + Cl", "log10 of a ceiling on the calculated channels' forward rate per second at 200, 300 and 400 °C": {"ωB97M-V": [-3.8, -0.9, 1.0], "PBE0-D3(BJ)": [-5.6, -2.3, -0.1], "r²SCAN-D4": [-8.2, -4.3, -1.8], "ωB97M(2)": [-5.7, -2.4, -0.2], "CCSD(T)": [-4.7, -1.6, 0.4]}}, "SiH4": {"fastest_at_400_°C": "SiH4 → SiH2 + H2", "doubts": ["This molecule is one of the check's. At 837 °C and high pressure, ωB97M-V's rate for single molecules is 7.4 times too slow."], "log10 of the calculated channels' forward rate per second at 200, 300 and 400 °C": {"ωB97M-V": [-13.9, -9.4, -6.3], "PBE0-D3(BJ)": [-14.8, -10.2, -6.9], "r²SCAN-D4": [-15.2, -10.5, -7.2], "ωB97M(2)": [-14.9, -10.2, -7.0], "CCSD(T)": [-14.4, -9.8, -6.7]}}}}, "simulated_growth": {"about": "Simulated every 25 °C. Growth is the metal's atoms a nm² in the last cycle, and counts from 0.15. It's unlimited, as in chemical vapour deposition, if it's over 30 or if a dose of the precursor by itself still deposits over a quarter as much after 200 to 1,900 s of it, on the shared steps, which lack any traps or routes that this cycle's add. That deposit may then still be changing, by tenfold or more. What one reactant deposits otherwise is named at about that share, and etching is a net loss of the metal. Such rates assume an endless supply of gas. Self-limited growth needn't be saturated, since the cycle may clear the residues that stop a reactant by itself. A window is where growth is self-limited, the metal's share of the deposit is within 9 at.% of the film's, the precursor doesn't go on depositing with its residues, and no foreign solid is named. One is named only if it's favoured at the end of every dose (in unlimited growth, of the precursor's), among the elements and the incomplete set of compounds, nearly all binary, that were calculated. The face also has to hold over one atom a nm² of each of its foreign elements, even if only in whole ligands, so a solid may be favoured within a window too. Of several, the one that gains most for each of its atoms is named, though another may be more stable. Where the cycles swing, and no solid passes that test in all of them, one that passes it in over half of them is named. All four functionals put every checked deposition from a halide, a carbonyl or RuO4 too far uphill, by about half of its enthalpy's mean size, so a lack of growth, or etching, may be false even where they agree.", "doubt": "SiO leaves as fast as its vapour pressure in the model allows at 550 to 650 °C in rev-vdW-DF2; 550 to 650 °C in optB88-vdW; 425 to 475 °C in RPBE. That rate is an upper bound, and the pressure can be several powers of ten off, so any etching, onset or end of growth there is unsure. Up to 400 °C the film is etched as MoOCl3 in only some functionals (175 to 400 °C in RPBE), so that may be their error. Near or below the simulated amounts of Cl* and O*, DFT's layers rebuild the face or react, so their saturation is unsure, and a real face may go on reacting.", "rev-vdW-DF2": {"outcomes": {"50 to 550 °C": "no growth of MoSi2, with solid SiO2 favoured", "575 to 600 °C": "self-limited growth, with solid SiO2 favoured", "625 °C": "self-limited growth, with solid SiO2 favoured; a dose converts or removes nearly all of the main solid within reach, so the amounts may depend on that assumed depth", "650 °C": "etching; a dose converts or removes nearly all of the main solid within reach, so the amounts may depend on that assumed depth"}, "°C": [100, 150, 200, 250, 300, 350, 400], "Mo in a cycle": [0, 0, 0, 0, 0, 0, 0], "Si in a cycle": [-0.014, 0, 0.035, 0, 0, 0, 0], "Mo from the precursor alone": [0, 0, -0.024, "etches all within reach", "etches all within reach", "etches all within reach", "etches all within reach"], "still_changing_in_the_last_cycle": "100 to 125 and 175 to 225 °C", "where_the_film_loses_almost_only_Si,_which_can't_last": "75 °C", "at_400_°C_where_the_cycles_give_no_growth": {"left_on_each_nm2": {"O*": 15, "SiO*": 5.5, "Si*": 0.79}}}, "r²SCAN+rVV10": {"outcomes": {"50 to 650 °C": "no growth of MoSi2, with solid SiO2 favoured"}, "°C": [100, 150, 200, 250, 300, 350, 400], "Mo in a cycle": [0, 0, 0, 0, 0, 0, 0], "Si in a cycle": [0, 0, 0, 0.024, 0, 0, 0], "Mo from the precursor alone": [0, 0, 0, 0, 0, 0, "etches all within reach"], "at_400_°C_where_the_cycles_give_no_growth": {"left_on_each_nm2": {"O*": 15, "SiO*": 5.7, "Si*": 0.12}}}, "optB88-vdW": {"outcomes": {"50 °C": "no growth of MoSi2, with solid MoCl2 favoured", "75 to 575 °C": "no growth of MoSi2, with solid SiO2 favoured", "600 °C": "self-limited growth, with solid SiO2 favoured", "625 °C": "self-limited growth, with solid SiO2 favoured; a dose converts or removes nearly all of the main solid within reach, so the amounts may depend on that assumed depth", "650 °C": "etching; a dose converts or removes nearly all of the main solid within reach, so the amounts may depend on that assumed depth"}, "°C": [100, 150, 200, 250, 300, 350, 400], "Mo in a cycle": [0, 0, 0, 0, 0, 0, 0], "Si in a cycle": [0, 0, 0, 0, 0, 0, 0], "Mo from the precursor alone": [0, 0, 0, 0, "etches all within reach", "etches all within reach", "etches all within reach"], "still_changing_in_the_last_cycle": "225 to 250 °C", "where_the_film_loses_almost_only_Si,_which_can't_last": "50 °C", "at_400_°C_where_the_cycles_give_no_growth": {"left_on_each_nm2": {"O*": 15, "SiO*": 5.6, "Si*": 0.36}}}, "RPBE": {"outcomes": {"50 to 150 °C": "no growth of MoSi2, with solid SiO2 favoured", "175 to 250 °C": "etching, with solid SiO2 favoured", "275 °C": "etching, with solid SiO2 favoured; a dose converts or removes nearly all of the main solid within reach, so the amounts may depend on that assumed depth", "300 to 650 °C": "etching; a dose converts or removes nearly all of the main solid within reach, so the amounts may depend on that assumed depth"}, "°C": [100, 150, 200, 250, 300, 350, 400], "Mo in a cycle": [-0.0096, -0.066, -0.6, -1.4, -5.0, -5.0, -5.0], "Si in a cycle": [-0.019, -0.13, -1.2, -2.9, -10, -10, -10], "Mo from the precursor alone": [0, "etches all within reach", "etches all within reach", "etches all within reach", "etches all within reach", "etches all within reach", "etches all within reach"], "still_changing_in_the_last_cycle": "150 °C", "at_150_°C_where_the_cycles_give_no_growth": {"left_on_each_nm2": {"O*": 13, "SiCl3*": 3.2}}}, "rev-vdW-DF2, if every adsorbate crowds every other": {"50 to 550 °C": "no growth of MoSi2, with solid SiO2 favoured", "575 to 650 °C": "etching; a dose converts or removes nearly all of the main solid within reach, so the amounts may depend on that assumed depth"}, "rev-vdW-DF2, if a metal atom can join or leave the film with one halogen, as at a kink": {"50 to 550 °C": "no growth of MoSi2, with solid SiO2 favoured", "575 to 600 °C": "self-limited growth, with solid SiO2 favoured", "625 °C": "self-limited growth, with solid SiO2 favoured; a dose converts or removes nearly all of the main solid within reach, so the amounts may depend on that assumed depth", "650 °C": "etching; a dose converts or removes nearly all of the main solid within reach, so the amounts may depend on that assumed depth"}}, "one_simulated_cycle": {"about": "Cycle 35 of rev-vdW-DF2's simulation at 575 °C, on each nm². Only the largest amounts are given.", "doses": [{"dose": "MoOCl4", "gases_given_off_less_taken_up": {"MoOCl4(g)": -3.7, "MoOCl3(g)": 3.2, "SiCl2(g)": 2.0, "MoCl4(g)": 0.26, "SiO(g)": 0.15, "MoCl3(g)": 0.006}, "left_after_its_purge": {"O*": 15, "SiO*": 5.0}, "change_in_solids": {"MoSi2(s)": -0.069, "Mo5Si3(s)": 0.056}}, {"dose": "SiH4", "gases_given_off_less_taken_up": {"H2(g)": 5.9, "SiH4(g)": -2.9, "SiO(g)": 0.32}, "left_after_its_purge": {"O*": 14, "SiO*": 4.9, "Si*": 2.4}, "change_in_solids": {"MoSi2(s)": 0.28, "Mo5Si3(s)": -0.056}}]}, "simulated_window_up_to_400_°C": {"rev-vdW-DF2": "none", "r²SCAN+rVV10": "none", "optB88-vdW": "none", "RPBE": "none", "agreement": "No functional has one.", "rev-vdW-DF2, if every adsorbate crowds every other": "none", "rev-vdW-DF2, if a metal atom can join or leave the film with one halogen, as at a kink": "none"}}